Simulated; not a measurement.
{"formula": "Cs3KAu2H6", "space_group": "P-3m1", "property": "spin–orbit splittings at the band edges", "method": {"name": "r²SCAN with spin–orbit coupling", "program": "dft", "known_error": "In our tests on 11 semiconductors with no atom heavier than tellurium, r²SCAN's split-off energies were typically 5% under the measured ones (in Carrier and Wei, arXiv:cond-mat/0403409), while its gaps are usually too narrow, and its spin splittings have had only one test against measurement (Sakano et al., arXiv:1205.3005)."}, "notes": ["The bands, and so the gap, were made self-consistent with spin–orbit coupling, with no atom moved.", "The crystal has an inversion, which with time reversal keeps every level twofold, so no band's spins are split.", "Coordinates of k are in the reciprocal axes of the conventional cell.", "The remaining notes are on the crystal's structure and ground state.", "The gap in r²SCAN+rVV10 is typically 20 to 30% too narrow, by our tests."], "structure": {"cell": {"a": 6.666, "c": 7.346}, "sites": [["Cs", "1a", 0, 0, 0], ["Cs", "2d", "1/3", "2/3", 0.2592], ["K", "1b", 0, 0, 0.5], ["Au", "2d", "1/3", "2/3", 0.7293], ["H", "6i", 0.1847, 0.8153, 0.7256]], "relaxed_in": "r²SCAN+rVV10", "starting_structure": "a calculated one from the Alexandria database"}, "values": {"r²SCAN_gap_without_the_coupling_eV": 2.24, "r²SCAN_gap_with_the_coupling_eV": 2.22, "valence_top_at": "K", "conduction_bottom_at": "near k = (0, 0, 0.37)", "valence_spin_splitting_meV": 0, "valence_spin_splitting_coefficient_α_eV_Å": 0, "conduction_spin_splitting_meV": 0, "conduction_spin_splitting_coefficient_α_eV_Å": 0}, "ground_state": {"method": "r²SCAN+rVV10", "program": "dft", "energy_above_hull_meV_per_atom": 51, "magnetic_order": "none"}, "notes_on_the_results": {"notes": ["Without the coupling, neither edge is a threefold level that lies clear of the other bands, so no split-off energy is given."]}, "run_times": {"this_property": ["r²SCAN single point, 2 runs (12 atoms): 11 s (36 k-points) and 16 s (144 k-points) on 4 vCPUs (Intel Xeon).", "r²SCAN single point with band energies, 3 runs (12 atoms, 36 k-points): from 10 s (bands at 6 k-points) to 24 s (bands at 55 k-points) on 4 vCPUs (Intel Xeon), summing to 52 s.", "r²SCAN+SOC single point with band energies (12 atoms, 36 k-points, with a search for the band edges over many further k-points): 10 s on 16 vCPUs (Intel Xeon).", "Together these used 7.9 vCPU-minutes."]}}